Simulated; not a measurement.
{"formula": "CsNiScBr6", "space_group": "P312", "property": "refractive index and optical absorption", "method": {"name": "r²SCAN+U+rVV10 by independent particles, moved to HSE06's gap, without excitons, local fields, phonons or spin–orbit coupling", "program": "dft", "known_error": "We have no test on magnets, and in our tests on 54 other crystals with direct gaps over 1.2 eV, it missed the refractive index measured below the gap by 3% on average."}, "notes": ["In a magnet one shift for all transitions is crude, and those within an ion's own shell, which colour many such crystals, are missing.", "The onsets share the error of HSE06's gap. In our tests on 44 magnetic insulators of 3d metals, HSE06 missed the measured gap, mostly an edge of absorption, by 0.7 eV on average, and was usually too wide.", "The remaining notes are on the crystal's structure and ground state.", "In our tests on five chlorides and bromides, the gap in r²SCAN with a U was up to 1.5 eV too narrow.", "r²SCAN+U+rVV10 can choose the wrong magnetic order, or give one to a crystal that really has none."], "caution": "The crystal's structure or ground state is in some doubt; see the notes after the results.", "structure": {"cell": {"a": 6.691, "c": 8.179}, "sites": [["Cs", "1a", 0, 0, 0], ["Ni", "1d", "1/3", "2/3", 0.5], ["Sc", "1f", "2/3", "1/3", 0.5], ["Br", "6l", 0.0088, 0.3679, 0.6824]], "relaxed_in": "r²SCAN+U+rVV10 (U = 2.4 eV on Ni)", "starting_structure": "a calculated one from the Alexandria database"}, "values": {"refractive_index_at_long_wavelengths": 1.82, "electronic_permittivity": 3.3, "refractive_index_at_589_nm": 1.87, "refractive_index_at_589_nm_by_polarisation": {"across c": 1.88, "along c": 1.84}, "birefringence_at_long_wavelengths": 0.028, "birefringence_at_589_nm": 0.038, "abbe_number": 21, "onset_of_direct_absorption_at_1_per_μm_eV": 4.01, "onset_above_band_gap_eV": 0.24, "onset_of_direct_absorption_at_10_per_μm_eV": 4.06, "direct_absorption_at_589_nm_per_μm": 0, "efficiency_of_an_ideal_solar_cell_0.5_μm_thick_by_direct_absorption_percent": 0.0}, "ground_state": {"method": "r²SCAN+U+rVV10", "program": "dft", "energy_above_hull_meV_per_atom": 66, "magnetic_order": "ferromagnetic", "kind_of_order_is_decided_in_this_method": false}, "notes_on_the_results": {"notes": ["Every transition is moved up by 0.94 eV, which makes the least direct gap 4.01 eV, as in HSE06. The band gap in HSE06 is 3.78 eV, and without a phonon or the flip of a spin nothing is absorbed between the two.", "The transition across r²SCAN+U+rVV10's least direct gap, at M, is weak: its Kane energy 2|p|²/m is 0.15 eV, as a mean over polarisations (0.12 across c and 0.21 along c). The first transition at that point whose mean Kane energy is 1 eV or more lies 0.75 eV higher. But absorption is strong just above that gap, so the transition across the least direct gap doesn't describe the edge.", "Up to 11 eV, the mean ε₂, smoothed by 0.1 eV, has peaks of 2.8 at 5.2 eV, 3.3 at 6.3 eV, 2.6 at 6.9 eV and 3.5 at 9.8 eV.", "The remaining notes are on the crystal's structure and ground state.", "The magnetic order is undecided, since the lowest states are too close to rank with confidence."]}, "run_times": {"this_property": ["HSE06 single point with band energies (9 atoms, 3×3×3 k-mesh, bands at 8 k-points, spin-polarised): 55 s on 16 vCPUs (Intel Xeon).", "r²SCAN+U+rVV10 single point with independent-particle optics (9 atoms, 150 k-points, 75-point k-mesh for the optics, 106 bands, k·p interpolation between the k-points, spin-polarised): 44 s on 16 vCPUs (Intel Xeon).", "r²SCAN+U+rVV10 single point with independent-particle optics (9 atoms, 150 k-points, 1 k-point for the optics, 33 empty bands, spin-polarised): 40 s on 16 vCPUs (Intel Xeon).", "Together these used 37 vCPU-minutes."]}}